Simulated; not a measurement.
{"formula": "Pr3UO6Cl3", "space_group": "P6_3/m", "property": "effective masses", "method": {"name": "r²SCAN without spin–orbit coupling or phonons, as the bare bands' conductivity masses, averaged over each edge's carriers at 300 K", "program": "Our DFT code and BoltzTraP2 26.3.1"}, "notes": ["A carrier's mass is the harmonic mean over directions.", "The distance to the next band is the least at one k-point, among the states within 0.1 eV of the edge.", "A density-of-states mass gives the effective density of states at 300 K, and can lie under the conductivity mass where a band isn't parabolic.", "Real 4f levels, which are left out, can lie within the gap, and then take the place of a band edge.", "In reality an actinide's 5f bands are much changed by spin–orbit coupling and by correlation, which are left out, so the figures for any edge that is made of them are only a rough guide.", "The remaining notes are on the crystal's structure and ground state.", "Pr is calculated as trivalent, with its 4f electrons held in the core, so their moment and levels are left out. Its PAW file is pslibrary's, regenerated with an added f projector that was set by agreement with VASP.", "Pr's filled 4f level can really lie above the anions' bands, and narrow the gap greatly.", "Where empty 5f levels set the gap, that in r²SCAN can be far narrower than a hybrid functional's, and we haven't tested it against measurement.", "With spin–orbit coupling a gap in r²SCAN is usually too narrow, so it needn't be nearer the real one than the gap without.", "The ground state's values with spin–orbit coupling are our DFT code's without it, plus the changes that VASP finds in r²SCAN, since our DFT code can't add it with our PAW files that hold 4f electrons in the core."], "caution": "Some of these results are doubtful; see the notes after them.", "values": {"electron_mass_mₑ": 6.0, "electron_masses_by_direction_mₑ": {"in the ab plane": 5.9, "along c": 6.2}, "electron_density_of_states_mass_mₑ": 4.6, "effective_density_of_conduction_states_at_300_K_per_cm3": 2.5e+20, "conduction_bottom_at": "Γ", "distance_to_the_next_conduction_band_eV": 0.0, "hole_mass_mₑ": 1.4, "hole_masses_by_direction_mₑ": {"in the ab plane": 1.4, "along c": 1.3}, "hole_density_of_states_mass_mₑ": 1.3, "effective_density_of_valence_states_at_300_K_per_cm3": 3.6e+19, "valence_top_at": "Γ", "distance_to_the_next_valence_band_eV": 0.28}, "structure": {"cell": {"a": 9.475, "c": 5.587}, "sites": [["Pr", "6h", 0.4042, 0.0908, 0.25], ["U", "2c", "1/3", "2/3", 0.25], ["O", "12i", 0.1521, 0.517, 0.0074], ["Cl", "6h", 0.0581, 0.8099, 0.25]], "relaxed_in": "r²SCAN", "starting_structure": "a calculated one from the Materials Project"}, "ground_state": {"method": "r²SCAN", "program": "our DFT code", "energy_above_hull_meV_per_atom": 0, "magnetic_order_without_4f_moments": "none"}, "notes_on_the_results": {"notes": ["The remaining notes are on the crystal's structure and ground state.", "The ground state's band edges weren't searched for again with spin–orbit coupling, so its gap with that may be too wide."], "on_the_method": {"known_error": "We have no test on bands as narrow as its electrons', whose masses depend strongly on the functional, and whose real carriers often hop as small polarons."}}, "run_times": {"this_property": ["Our DFT code, r²SCAN single point with band energies, 4 runs (26 atoms, 36 k-points): from 11 s (bands at 25 k-points) to 55 s (bands at 320 k-points) on 16 vCPUs (AMD EPYC), summing to 2.4 min.", "BoltzTraP2, band interpolation and Boltzmann transport (26 atoms, 6 bands, 101 irreducible k-points): 3 s on 4 vCPUs (AMD EPYC).", "Together these used 38 vCPU-minutes."]}}